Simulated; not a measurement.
{"title": "Co-reactant's ligand exchange, on hydroxylated α-Al₂O₃(0001), with 15.3 bridging OH per nm²: first TaCl₅ binds at O–H and loses Cl as HCl; and in this step H₂O replaces the grafted group's Cl with OH, releasing HCl", "sort": "co-reactant's ligand exchange", "process": "Steps of this sort occur in a co-reactant's half-cycle of atomic layer deposition. These molecules and this surface are one of many combinations that were calculated for comparison, and need not be a working process.", "equation": "O–TaCl₄* + H₂O → O–TaCl₃(OH)* + HCl", "notation": "A star marks what is bound to the surface. The atoms before a grafted atom count the surface's hydrogens that its ligands have taken, and it may be bonded to more.", "surface": "hydroxylated α-Al₂O₃(0001), with 15.3 bridging OH per nm², carrying the product of O–H* + TaCl₅ → O–TaCl₄* + HCl. Its Ta atom is bonded to one O and two OH of the face's own", "molecules": ["TaCl₅, tantalum pentachloride", "H₂O, water", "HCl, hydrogen chloride"], "series": [{"series": "on several surfaces: first TaCl₅ binds at X–H and loses Cl as HCl; and in this step H₂O replaces the grafted group's Cl with OH, releasing HCl", "what_changes": "the surface", "here": "hydroxylated α-Al₂O₃(0001), with 15.3 bridging OH per nm²"}, {"series": "on hydroxylated α-Al₂O₃(0001), with 15.3 bridging OH per nm²: first MCl₅ binds at O–H and loses Cl as HCl; and in this step H₂O replaces the grafted group's Cl with OH, releasing HCl", "what_changes": "the central atom M", "here": "Ta"}, {"series": "on hydroxylated α-Al₂O₃(0001), with 15.3 bridging OH per nm²: first TaL₅ binds at O–H and loses L as HL; and in this step H₂O replaces the grafted group's L with OH, releasing HL", "what_changes": "the ligand L", "here": "Cl"}], "method": {"slab": "The slab was cut from the bulk crystal, with 4 Al–O₃–Al layers, of which the lowest is held. Each outer Al was replaced by three H. Its back is bare and relaxed. The cell has r²SCAN+rVV10's own lattice constants. For this record DFT relaxed all but the 35 held atoms of the slab's 158 (Al₄₉TaH₂₀O₈₄Cl₄), in a periodic cell of 12.58 by 12.58 Å at 120° (1.37 nm²) that is 25 Å high. Any DFT that went into making the slab beforehand, as for its lattice constants, was done in our DFT code, another plane-wave PAW code.", "dft": "Plane-wave PAW DFT in VASP 6.6.1, with a cutoff of 500 eV, the Γ point alone, Gaussian smearing of 0.01 eV and a dipole correction. Each gas is one molecule in a box, at the same cutoff. The PAW datasets are VASP's Al, Cl_h, H_GW, O_GW_new and Ta_sv_GW, whose projectors are applied in real space on slabs. Structures were converged on r²SCAN+rVV10's own forces, to 0.03 eV/Å unless a doubt says otherwise, by our optimiser, in which a learned potential only chooses the next point. Each energy is then a single point from a fresh start, with its total moment held at a whole number. Where a closed shell on a slab had orbitals that polarise easily, or a narrow gap, a start with opposed moments was tried too, and a triplet if that won, if the gap was narrow or, in r²SCAN+rVV10, if one atom had filled and empty levels close together. A molecule with a small gap was tried at other total moments. Other methods began from r²SCAN+rVV10's moments, and on a slab kept an open shell's total. The lowest state is given, and that search can miss a lower one. The values in HSE06-D3(BJ), rev-vdW-DF2 and RPBE are such single points on r²SCAN+rVV10's structures, and not those methods' own minima or saddles. RPBE has no dispersion term, so can put a state that dispersion binds, as it does a large adsorbed molecule, far too high. Short launches in RPBE start each run, seed its spins, and print the charges of r²SCAN+rVV10's orbitals, which they then hold still. Their energies and forces, of which VASP can warn, aren't used.", "search": "Paths were searched with the potential PET-MAD (PET-MAD-S 1.6, learned from r²SCAN without spin), with D3(BJ) added. From 16 choices of reacting atoms it relaxed 195 poses with the bonds half made, tried to climb from 32 of them to saddles, and drove the bonds from 20 other starts, and found 18 paths, repeats included. The choices were of these sorts: at the grafted Ta, with the molecule's hydrogen going straight to the Cl; at the grafted Ta, with the molecule's proton passed on by an OH bonded to two Al; at the grafted Ta, with the molecule's proton passed on by an OH bonded to two Al and one Ta. A second learned potential made 154 further searches for saddles and relaxed 200 poses of the adsorbed gas. 9 of the lowest paths were then tried in DFT. The record gives one that runs downhill from the gas if there is one, and otherwise the lowest, preferring those without side reactions. Each saddle has a negative curvature in DFT, and was followed down on both sides. A lower path, or another reaction altogether, may exist. Any barrier between the gas and the path's start wasn't searched for in DFT.", "zero_point_terms": "They are harmonic, from the vibrations of 5 atoms at and around the reacting bonds, with all the others held. Each is for r²SCAN+rVV10's own states, and needn't suit a method whose value is between others. DFT's are from central differences of 0.03 Å, which soften the turning of an X–H, so that a free H₂'s or HF's reads up to about 200i cm⁻¹. "}, "known_errors": ["This sort of step missed our check against measurements. Against 4 measured apparent activation energies, of silanes with silica's OH and of water with Al–CH₃, with zero-point terms added, r²SCAN+rVV10 was off by 0.27 eV on average (31% of their mean size), and too low in 2. On the same structures the error was 0.26 eV (30%) in HSE06-D3(BJ), 0.28 eV (33%) in rev-vdW-DF2, 0.48 eV (56%) in RPBE. Of 5 differences over 0.3 eV between those cases, r²SCAN+rVV10 had the right sign in 3, and was off by 0.45 eV (55%) on average. One reference was measured in supercritical CO₂, and one is our slope through two measured rates. No barrier of a metal precursor, or on a nitride, was checked. As a rough test of energies, one molecule's ligand exchanges in r²SCAN+rVV10 released this share of a whole cycle's measured heat, which includes the film's condensation: 72% for Al₂O₃. These checks, and any counts of repeated searches, are from calculations in our DFT code, another code. On our DFT code's structures for 81 cases, VASP's barriers and energies differed from that code's by a mean 0.016 eV in r²SCAN+rVV10 (1.4% of their mean size), by 0.009 eV or less in HSE06-D3(BJ) and RPBE (under 1%), and by 0.031 eV in rev-vdW-DF2 (3%). In the 38 quickest of 64 cases that were repeated whole, r²SCAN+rVV10's values differed by a median 0.013 eV (1%). But three of those searches ended with another path or site, and had values up to fourfold, or 1.5 eV, apart.", "In 97 random steps of this kind, searched with one potential, a second search with twice the tries found a path more than 0.1 eV lower, or one with no barrier, in 16, where barriers averaged 0.9 eV. Three slower ones hadn't ended, and neither search can find a mechanism that wasn't among its routes.", "In our DFT code, a finer k-mesh moved barriers and reaction energies by under 0.01 eV on average (under 1%), and by 0.17 eV at most.", "Energies are electronic ones, extrapolated to no smearing, with no zero-point, thermal or entropy terms and no spin–orbit coupling. They hold for this slab and coverage, and the slab's size wasn't varied for this case."], "doubts": ["Some of these results are doubtful; see the notes after them."], "reacting_bonds": {"site_and_mechanism": "at the grafted Ta, with the molecule's hydrogen going straight to the Cl", "bonds_to_form": ["H160–Cl158", "Ta154–O159"], "bonds_to_break": ["O159–H160"], "bonds_free_to_break_or_stay": ["Ta154–Cl158"]}, "outcome": "One saddle was found on the path. After that the atoms had to be dragged into the product's bonding, and fell out of it when they were let go, so the path's end is no minimum.", "values": [{"quantity": "barrier", "definition": "The energy of the saddle less that of the adsorbed complex. The path itself starts 0.53 eV above the latter, and no barrier between those two was calculated.", "eV": {"r²SCAN+rVV10": 0.93, "HSE06-D3(BJ)": 1.01, "rev-vdW-DF2": 0.93, "RPBE": 0.9}, "agreement": "The slab's 3 methods with dispersion span 0.08 eV, or 9% of r²SCAN+rVV10's value.", "zero_point_term_to_add_eV": {"r²SCAN+rVV10": -0.01}}, {"quantity": "saddle's energy from the gas", "definition": "The energy of the saddle less that of the reactants apart. It's negative where the saddle lies below the gas's level.", "eV": {"r²SCAN+rVV10": 0.15, "HSE06-D3(BJ)": 0.3, "rev-vdW-DF2": 0.21, "RPBE": 0.61}, "agreement": "The slab's 3 methods with dispersion agree on the sign, and span 0.15 eV, or 100% of r²SCAN+rVV10's value. RPBE, without dispersion, has the same sign as r²SCAN+rVV10.", "zero_point_term_to_add_eV": {"r²SCAN+rVV10": 0.09}}, {"quantity": "adsorption energy", "definition": "The energy of the adsorbed complex less that of the reactants apart. It's negative where the gas binds, before it reacts. Only places near the reacting sites were searched.", "eV": {"r²SCAN+rVV10": -0.77, "HSE06-D3(BJ)": -0.71, "rev-vdW-DF2": -0.72, "RPBE": -0.29}, "agreement": "The slab's 3 methods with dispersion agree on the sign, and span 0.06 eV, or 8% of r²SCAN+rVV10's value. RPBE, without dispersion, has the same sign as r²SCAN+rVV10.", "zero_point_term_to_add_eV": {"r²SCAN+rVV10": 0.09}}, {"quantity": "reaction energy", "definition": "The energy of the products apart less that of the reactants apart. It's negative where the step releases energy. The surface after was relaxed from this path's end, and may not be in its lowest form.", "eV": {"r²SCAN+rVV10": 0.11, "HSE06-D3(BJ)": 0.21, "rev-vdW-DF2": 0.14, "RPBE": 0.05}, "agreement": "The slab's 3 methods with dispersion agree on the sign, and span 0.10 eV, or 91% of r²SCAN+rVV10's value. RPBE, without dispersion, has the same sign as r²SCAN+rVV10.", "zero_point_term_to_add_eV": {"r²SCAN+rVV10": -0.06}}, {"quantity": "reaction energy to the lowest product found", "definition": "The same equation's energy, to the lowest product of a separate search over sites and conformers, which a learned potential proposed and DFT relaxed. No path to that product was calculated. This case's series take this value. Its route or site, before it relaxed: at the grafted Ta, with the molecule's proton passed on by an OH bonded to two Al. In it O133 is bonded to H160, Al107 and Al105; Ta154 is bonded to O121, O159, O128, O114, Cl157, Cl156 and Cl158; O159 is bonded to H161 and Ta154; H160 is bonded to O133.", "eV": {"r²SCAN+rVV10": 0.01, "HSE06-D3(BJ)": 0.12, "rev-vdW-DF2": 0.05, "RPBE": -0.02}, "agreement": "The slab's 3 methods with dispersion agree on the sign, and span 0.11 eV."}], "rate_constants": {"about": "log₁₀ of rates in s⁻¹ over one saddle at one site, by harmonic transition-state theory. Each takes its method's energies, and r²SCAN+rVV10's quantum vibrations of the atoms that the zero-point terms cover, with those under 50 cm⁻¹ raised to that. The spread is that of the methods with dispersion. It isn't the whole error, since tunnelling, other paths, anharmonic motion and the other atoms' entropy are left out. None is given where a barrier is too low for the theory, or from a molecule that the method binds by under 3kT. They haven't been checked against measurements, and aren't rates of growth or etching.", "tables": [{"of": "From the gas over the saddle. It's for a free site and an ideal gas at 1 Torr, and holds while adsorbed molecules mostly desorb again. None is given where they would mostly fill the site.", "rates": [{"celsius": 100, "log10_per_second": {"r²SCAN+rVV10": -1.0, "HSE06-D3(BJ)": -3.0, "rev-vdW-DF2": -1.8, "RPBE": -7.1}, "spread_in_decades": 2.0}, {"celsius": 200, "log10_per_second": {"r²SCAN+rVV10": -0.4, "HSE06-D3(BJ)": -2.0, "rev-vdW-DF2": -1.0, "RPBE": -5.3}, "spread_in_decades": 1.6}, {"celsius": 300, "log10_per_second": {"r²SCAN+rVV10": -0.1, "HSE06-D3(BJ)": -1.3, "rev-vdW-DF2": -0.5, "RPBE": -4.0}, "spread_in_decades": 1.2}, {"celsius": 400, "log10_per_second": {"r²SCAN+rVV10": 0.2, "HSE06-D3(BJ)": -0.9, "rev-vdW-DF2": -0.2, "RPBE": -3.1}, "spread_in_decades": 1.1}]}, {"of": "From the adsorbed complex over the saddle. The molecule can desorb instead, so this doesn't rank gases by how readily they react.", "rates": [{"celsius": 100, "log10_per_second": {"r²SCAN+rVV10": -0.3, "HSE06-D3(BJ)": -1.5, "rev-vdW-DF2": -0.3, "RPBE": 0.2}, "spread_in_decades": 1.2}, {"celsius": 200, "log10_per_second": {"r²SCAN+rVV10": 2.3, "HSE06-D3(BJ)": 1.4, "rev-vdW-DF2": 2.3, "RPBE": 2.6}, "spread_in_decades": 0.9}, {"celsius": 300, "log10_per_second": {"r²SCAN+rVV10": 4.0, "HSE06-D3(BJ)": 3.2, "rev-vdW-DF2": 4.0, "RPBE": 4.2}, "spread_in_decades": 0.8}, {"celsius": 400, "log10_per_second": {"r²SCAN+rVV10": 5.1, "HSE06-D3(BJ)": 4.5, "rev-vdW-DF2": 5.1, "RPBE": 5.4}, "spread_in_decades": 0.6}]}]}, "notes": ["Where two minima follow each other on the path, the saddle between them wasn't located. They can differ in conformation or in bonding.", "HSE06-D3(BJ)'s exact exchange is on VASP's coarser grid (PRECFOCK = Fast). "], "states": {"about": "All of these are r²SCAN+rVV10's, unless a key names another method. An atom's number is its place in the cell, and a bonded neighbour is any atom within about 1.3 times the sum of the covalent radii, which at a saddle can be a mere contact. Energies count from the surface before the step, with any arriving gas far away. An imaginary wavenumber is from DFT's curvature along a direction that the optimiser's model gave, so its size is roughly a lower limit. Stiff vibrations are the harmonic ones above 1300 cm⁻¹, of the atoms around the reacting bonds alone. A slab's gap and edges are those of the whole thin slab at its k-points, surface states and underside included, so they aren't the material's own. Where a molecule has no bound empty level, its LUMO is a state of its box. The dipole is the whole cell's, and is positive where its positive end is on top. Bader's charges are from VASP's smooth valence density, in basins that critic2 found, and in tests lay up to 0.23 e from those of our DFT code (about 6% of Si's, and 10% of H's). ", "in_order": [{"state": "the surface before the step", "is": "a minimum", "lengths_Å": {"Ta154–Cl158": 2.4}, "bonded_neighbours_Å": {"Ta154": "O121 1.90, O128 2.21, O114 2.29, Cl158 2.40, Cl156 2.42, Cl155 2.42, Cl157 2.42", "Cl158": "Ta154 2.40"}, "bader_charges_e": {"Ta154": 2.71, "Cl158": -0.58}, "gap_eV": {"r²SCAN+rVV10": 3.39, "HSE06-D3(BJ)": 4.32}, "band_edges_from_the_vacuum_eV": {"r²SCAN+rVV10": {"highest_filled": -7.05, "lowest_empty": -3.67}, "HSE06-D3(BJ)": {"highest_filled": -7.66, "lowest_empty": -3.34}}, "dipole_e_Å": -0.4}, {"state": "the arriving gas", "is": "a molecule of H₂O", "lengths_Å": {"O159–H160": 0.96}, "stiff_vibrations_per_cm": [1629, 3778, 3882], "bonded_neighbours_Å": {"O159": "H160 0.96, H161 0.96", "H160": "O159 0.96"}, "bader_charges_e": {"O159": -1.25, "H160": 0.62}, "homo_lumo_gap_eV": {"r²SCAN+rVV10": 7.19, "HSE06-D3(BJ)": 7.95}}, {"state": "the adsorbed complex", "is": "a minimum off the path, the lowest that was found with the gas whole, which may lie at another site", "energy_eV": -0.77, "lengths_Å": {"O159–H160": 0.96, "H161–O129": 1.78, "O159–H141": 1.9}, "stiff_vibrations_per_cm": [1606, 3410, 3809], "bonded_neighbours_Å": {"O129": "H151 0.98, Al110 1.81, Al101 1.94", "H141": "O122 0.97", "O159": "H160 0.96, H161 0.98", "H160": "O159 0.96", "H161": "O159 0.98"}, "bader_charges_e": {"O129": -1.52, "H141": 0.67, "O159": -1.31, "H160": 0.65, "H161": 0.66, "sum over the atoms from the gas": 0.0}, "gap_eV": {"r²SCAN+rVV10": 3.37, "HSE06-D3(BJ)": 4.31}, "dipole_e_Å": -0.37}, {"state": "the path's start", "is": "a minimum", "energy_eV": -0.24, "lengths_Å": {"H160–Cl158": 2.24, "Ta154–O159": 2.48, "O159–H160": 0.97, "Ta154–Cl158": 2.49}}, {"state": "the saddle", "is": "a saddle", "energy_eV": 0.15, "lengths_Å": {"H160–Cl158": 1.86, "Ta154–O159": 2.22, "O159–H160": 1.02, "Ta154–Cl158": 3.38}, "angles_deg": {"O159–H160–Cl158": 152, "Ta154–Cl158–H160": 50, "H160–O159–Ta154": 100, "Cl158–Ta154–O159": 56}, "stiff_vibrations_per_cm": [1587, 2695, 3657], "bonded_neighbours_Å": {"Ta154": "O121 1.87, O159 2.22, O128 2.23, O114 2.25, Cl157 2.38, Cl155 2.42, Cl156 2.46", "Cl158": "none", "O159": "H161 0.97, H160 1.02, Ta154 2.22", "H160": "O159 1.02"}, "bader_charges_e": {"Ta154": 2.76, "Cl158": -0.74, "O159": -1.28, "H160": 0.66}, "gap_eV": {"r²SCAN+rVV10": 2.89, "HSE06-D3(BJ)": 3.81}, "dipole_e_Å": -0.3}, {"state": "intermediate 1", "is": "a minimum", "energy_eV": -0.7, "lengths_Å": {"H160–Cl158": 1.85, "Ta154–O159": 2.14, "O159–H160": 1.04, "Ta154–Cl158": 4.46}}, {"state": "the path's end", "is": "no minimum, but the point to which the atoms were dragged", "energy_eV": -0.07, "lengths_Å": {"H160–Cl158": 1.28, "Ta154–O159": 1.93, "O159–H160": 2.87, "Ta154–Cl158": 5.45}}, {"state": "the surface after the step", "is": "a minimum", "lengths_Å": {"Ta154–O159": 1.92}, "stiff_vibrations_per_cm": [3769], "bonded_neighbours_Å": {"Ta154": "O121 1.91, O159 1.92, O128 2.22, O114 2.30, Cl157 2.42, Cl155 2.45, Cl156 2.49", "O159": "H161 0.96, Ta154 1.92"}, "bader_charges_e": {"Ta154": 2.79, "O159": -1.19}, "gap_eV": {"r²SCAN+rVV10": 3.68, "HSE06-D3(BJ)": 4.77}, "band_edges_from_the_vacuum_eV": {"r²SCAN+rVV10": {"highest_filled": -7.02, "lowest_empty": -3.35}, "HSE06-D3(BJ)": {"highest_filled": -7.76, "lowest_empty": -3.0}}, "dipole_e_Å": -0.26}, {"state": "the leaving gas", "is": "a molecule of HCl", "lengths_Å": {"H160–Cl158": 1.28}, "stiff_vibrations_per_cm": [2978], "bonded_neighbours_Å": {"Cl158": "H160 1.28", "H160": "Cl158 1.28"}, "bader_charges_e": {"Cl158": -0.3, "H160": 0.3}, "homo_lumo_gap_eV": {"r²SCAN+rVV10": 7.79, "HSE06-D3(BJ)": 8.31}}]}, "structures": {"about": "Positions in Å of the reacting groups and the atoms that hold them, with the vacuum along +z. The slab is periodic in its plane, so two bonded atoms may be printed a cell apart. The minima and saddles are r²SCAN+rVV10's.", "the path's start": "O114 1.59 6.65 12.65; O121 0.70 4.40 12.72; O128 3.10 4.70 12.67; Ta154 1.59 4.99 14.29; Cl155 0.04 6.66 15.11; Cl156 3.06 3.20 15.16; Cl157 3.36 6.44 15.13; Cl158 -0.12 3.44 15.24; O159 1.60 5.06 16.77; H160 0.95 4.37 16.97; H161 2.46 4.67 17.01", "the saddle": "O114 1.58 6.65 12.64; O121 0.66 4.40 12.83; O128 3.09 4.73 12.66; Ta154 1.60 5.11 14.28; Cl155 0.01 6.76 15.05; Cl156 2.85 3.16 15.11; Cl157 3.35 6.44 15.19; Cl158 -1.04 3.34 15.43; O159 1.14 4.80 16.43; H160 0.22 4.35 16.35; H161 1.73 4.11 16.77", "the surface after the step": "O114 1.57 6.65 12.62; O121 0.70 4.37 12.65; O128 3.11 4.71 12.64; Ta154 1.58 4.99 14.22; Cl155 0.08 6.70 15.13; Cl156 3.03 3.22 15.20; Cl157 3.26 6.38 15.26; O159 0.34 3.96 15.26; H161 0.66 3.12 15.59"}, "notes_on_the_results": {"doubts": ["The path's start lies 0.53 eV above the adsorbed complex. No path up to it was converged, so a higher saddle may lie there. Or a much easier way may start from that complex."]}, "run_times": ["search for the lowest product with the learned potential PET-MAD and D3(BJ), 2 runs (160 to 161 atoms): 415 to 802 s each on 16 vCPUs (AMD EPYC).", "first guesses at the step's saddles with the learned potential PET-MAD and D3(BJ), 2 runs (160 to 161 atoms): 433 to 594 s each on 16 vCPUs (AMD EPYC, Intel Xeon).", "relaxations with a learned potential, and not DFT, 3 runs (158 to 161 atoms): 41 to 63 s each on one shared H100.", "checks of the proposed structures with the learned potential PET-MAD and D3(BJ), 3 runs (160 to 161 atoms): 60 to 216 s each on 8 vCPUs (AMD EPYC).", "r²SCAN+rVV10 relaxation in VASP, with the learned potential PET-MAD choosing the steps (154 atoms): 700 s on 16 vCPUs (AMD EPYC).", "r²SCAN+rVV10 single point in VASP, after a rough start in RPBE, 19 runs (154 to 161 atoms): 302 to 2,173 s each on 32 vCPUs (AMD EPYC, Intel Xeon).", "r²SCAN+rVV10 relaxation of a molecule in VASP, with the learned potential PET-MAD choosing the steps, 3 runs (2 to 6 atoms): 48 to 480 s each on 8 vCPUs (AMD EPYC, Intel Xeon).", "r²SCAN+rVV10 single point of a molecule in VASP, after a rough start in RPBE, 3 runs (2 to 6 atoms): 86 to 684 s each on 8 vCPUs (AMD EPYC, Intel Xeon).", "r²SCAN+rVV10 relaxation in VASP, with the learned potential PET-MAD choosing the steps, 14 runs (158 to 161 atoms): 489 to 908 s each on 32 vCPUs (AMD EPYC, Intel Xeon).", "relaxations with the learned potential PET-MAD and D3(BJ), 2 runs (158 to 159 atoms): 169 to 372 s each on 16 vCPUs (AMD EPYC).", "search for the step's paths with the learned potential PET-MAD and D3(BJ) (161 atoms): 9,820 s on 16 vCPUs (AMD EPYC).", "searches for saddles and their ends with a learned potential, and not DFT, 3 runs (161 atoms): 31 to 498 s each on one shared H100.", "turning groups about their bonds, with no energies: 4 s on 4 vCPUs (Intel Xeon).", "r²SCAN+rVV10 search for saddles and their ends in VASP, with the learned potential PET-MAD choosing the steps (161 atoms): 22,654 s on 32 vCPUs (AMD EPYC).", "rev-vdW-DF2 single point in VASP, after a rough start in RPBE, 5 runs (158 to 161 atoms): 291 to 723 s each on 16 vCPUs (Intel Xeon).", "RPBE single point in VASP, after a rough start in RPBE, 5 runs (158 to 161 atoms): 254 to 684 s each on 16 vCPUs (AMD EPYC, Intel Xeon).", "HSE06-D3(BJ) single point in VASP, after a rough start in RPBE, 5 runs (158 to 161 atoms): 637 to 2,861 s each on 32 vCPUs (AMD EPYC, Intel Xeon).", "rev-vdW-DF2 single point of a molecule in VASP, after a rough start in RPBE, 2 runs (2 to 3 atoms): 28 to 31 s each on 8 vCPUs (AMD EPYC).", "RPBE single point of a molecule in VASP, after a rough start in RPBE, 2 runs (2 to 3 atoms): 15 to 17 s each on 8 vCPUs (AMD EPYC).", "HSE06-D3(BJ) single point of a molecule in VASP, after a rough start in RPBE, 2 runs (2 to 3 atoms): 19 to 25 s each on 8 vCPUs (AMD EPYC).", "r²SCAN+rVV10 force constants by finite differences in VASP, 4 runs (158 to 161 atoms): 1,655 to 3,519 s each on 32 vCPUs (AMD EPYC, Intel Xeon).", "r²SCAN+rVV10 force constants by finite differences in VASP, 2 runs (2 to 3 atoms): 228 to 363 s each on 8 vCPUs (AMD EPYC)."]}